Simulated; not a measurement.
{"series": "a molecule that takes the H off one passivated site (at H104, a dangling bond on Ge, backed by three O) in a stack of GeO₂ on Ge(001), by the molecule", "what_changes": "the molecule", "about": "These values are gathered from the members' own records, and the series may have further members that aren't given here. A pair of members is compared in the methods that have both. The methods disagree on it if two put it in opposite orders, each by more than any stated margin, and it's otherwise too close to tell if one is within that margin. Signs are counted likewise. A percentage is null where the mean size is within the margin. Agreement between methods doesn't show that they're right.", "quantities": [{"quantity": "the barrier from the start, in eV", "methods_and_checks": [{"for": ["HCl", "HF"], "about": "Plane-wave PAW DFT, with waves that fade out about a cutoff of 510 eV and end at 561, the one k-point (¼, ¼, ¼) and 0.01 eV of Gaussian smearing. A learned potential proposed each route, and r²SCAN and HSE06 each relaxed its ends and its elastic band, unless a member's note says otherwise. The other hybrids are single points on HSE06's path, and the other functionals on r²SCAN's. Each member has its own lowest route, so the partner atoms can differ, as well as what the series changes. A route has a start and an end. Each is this route's own local minimum, with the reactants or the products side by side, and their lowest form can lie well under it. A site alone was relaxed once from the clean stack's structure, with no search for lower forms. Against 10 measured activation energies of H₂'s reaction with dangling bonds and of the H's loss, with zero-point terms, HSE06 was 0.35 eV off on average (16% of their size). That missed our marks, but beat predicting no change between like cases. The others' mean misses were: HISS 0.36 eV (17%), r²SCAN 0.39 eV (18%). At the Si and Ge of a channel, its barriers counted from H₂ in the gas were on average 0.33 eV too low (21%), and its energies to free an H atom 0.48 eV too high (18%). Some of the measured barriers count from H₂ dissolved in the oxide, which could move that first error by 0.1 eV (6%) either way. Those are all in Si, SiGe, SiC or SiO₂, and no other material's, passivant's or step's energy was checked."}, {"for": ["H₂", "H₂O", "NH₃"], "about": "Plane-wave PAW DFT, with waves that fade out about a cutoff of 510 eV and end at 561, the one k-point (¼, ¼, ¼) and 0.01 eV of Gaussian smearing. A learned potential proposed each route, and r²SCAN and HSE06 each relaxed its ends and its elastic band, unless a member's note says otherwise. The other hybrids are single points on HSE06's path, and the other functionals on r²SCAN's. Each member has its own lowest route, so the partner atoms can differ, as well as what the series changes. A route has a start and an end. Each is this route's own local minimum, with the reactants or the products side by side, and their lowest form can lie well under it. Against 10 measured activation energies of H₂'s reaction with dangling bonds and of the H's loss, with zero-point terms, HSE06 was 0.35 eV off on average (16% of their size). That missed our marks, but beat predicting no change between like cases. The others' mean misses were: HISS 0.36 eV (17%), r²SCAN 0.39 eV (18%). At the Si and Ge of a channel, its barriers counted from H₂ in the gas were on average 0.33 eV too low (21%), and its energies to free an H atom 0.48 eV too high (18%). Some of the measured barriers count from H₂ dissolved in the oxide, which could move that first error by 0.1 eV (6%) either way. Those are all in Si, SiGe, SiC or SiO₂, and no other material's, passivant's or step's energy was checked."}], "members": [{"member": "HCl", "note": "In r²SCAN the program warned that an end may lie above its minimum, which would make the barrier from it too low. In r²SCAN another route's start, with the reactants placed otherwise, lies 0.06 eV under this one's, so the barrier from there is that much higher.", "HSE06": 2.51, "HISS": 2.69, "r²SCAN": 2.37, "r²SCAN+rVV10": 2.34, "RPBE": 2.43}, {"member": "HF", "HSE06": 1.9, "HISS": 2.0, "r²SCAN": 1.82, "r²SCAN+rVV10": 1.83, "RPBE": 1.77}, {"member": "H₂", "note": "In r²SCAN another route's end, with the products placed otherwise, lies 0.29 eV under this one's, so the barrier from there is that much higher.", "HSE06": 3.26, "HISS": 3.42, "r²SCAN": 3.16, "r²SCAN+rVV10": 3.13, "RPBE": 3.32}, {"member": "H₂O", "note": "In r²SCAN another route's end, with the products placed otherwise, lies 0.27 eV under this one's, so the barrier from there is that much higher.", "HSE06": 2.37, "HISS": 2.45, "r²SCAN": 2.21, "r²SCAN+rVV10": 2.17, "RPBE": 2.6}, {"member": "NH₃", "note": "In HSE06 and r²SCAN the step between the relaxed ends differs from its name, as Ge103–N195 is bonded at both ends. In r²SCAN the path passes a well of at least 0.39 eV, so it is more than one step, and only one of its tops was climbed. In r²SCAN another route's end, with the products placed otherwise, lies 0.20 eV under this one's, so the barrier from there is that much higher.", "HSE06": 1.28, "HISS": 1.33, "r²SCAN": 1.27, "r²SCAN+rVV10": 1.25, "RPBE": 1.48}], "agreement": {"margin": 0.05, "all methods": {"on_each_member's_sign": {"agree": 5, "disagree": 0}, "on_each_pair's_order": {"agree": 9, "disagree": 1}}, "HISS against HSE06": {"on_each_member's_sign": {"agree": 5, "disagree": 0}, "on_each_pair's_order": {"agree": 10, "disagree": 0}, "mean_difference": 0.114, "mean_absolute_difference_as_percent_of_the_mean_size": 5.0, "mean_absolute_difference_in_changes_between_members_as_percent_of_their_mean_size": 7.4}, "r²SCAN against HSE06": {"on_each_member's_sign": {"agree": 5, "disagree": 0}, "on_each_pair's_order": {"agree": 10, "disagree": 0}, "mean_difference": -0.098, "mean_absolute_difference_as_percent_of_the_mean_size": 4.3, "mean_absolute_difference_in_changes_between_members_as_percent_of_their_mean_size": 7.9}, "r²SCAN+rVV10 against HSE06": {"on_each_member's_sign": {"agree": 5, "disagree": 0}, "on_each_pair's_order": {"agree": 10, "disagree": 0}, "mean_difference": -0.12, "mean_absolute_difference_as_percent_of_the_mean_size": 5.3, "mean_absolute_difference_in_changes_between_members_as_percent_of_their_mean_size": 9.6}, "RPBE against HSE06": {"on_each_member's_sign": {"agree": 5, "disagree": 0}, "on_each_pair's_order": {"agree": 9, "disagree": 1}, "mean_difference": 0.056, "mean_absolute_difference_as_percent_of_the_mean_size": 6.2, "mean_absolute_difference_in_changes_between_members_as_percent_of_their_mean_size": 21.9}}}, {"quantity": "the reverse barrier, in eV", "methods_and_checks": [{"for": ["HCl", "HF"], "about": "Plane-wave PAW DFT, with waves that fade out about a cutoff of 510 eV and end at 561, the one k-point (¼, ¼, ¼) and 0.01 eV of Gaussian smearing. A learned potential proposed each route, and r²SCAN and HSE06 each relaxed its ends and its elastic band, unless a member's note says otherwise. The other hybrids are single points on HSE06's path, and the other functionals on r²SCAN's. Each member has its own lowest route, so the partner atoms can differ, as well as what the series changes. A route has a start and an end. Each is this route's own local minimum, with the reactants or the products side by side, and their lowest form can lie well under it. A site alone was relaxed once from the clean stack's structure, with no search for lower forms. Against 10 measured activation energies of H₂'s reaction with dangling bonds and of the H's loss, with zero-point terms, HSE06 was 0.35 eV off on average (16% of their size). That missed our marks, but beat predicting no change between like cases. The others' mean misses were: HISS 0.36 eV (17%), r²SCAN 0.39 eV (18%). At the Si and Ge of a channel, its barriers counted from H₂ in the gas were on average 0.33 eV too low (21%), and its energies to free an H atom 0.48 eV too high (18%). Some of the measured barriers count from H₂ dissolved in the oxide, which could move that first error by 0.1 eV (6%) either way. Those are all in Si, SiGe, SiC or SiO₂, and no other material's, passivant's or step's energy was checked."}, {"for": ["H₂", "H₂O", "NH₃"], "about": "Plane-wave PAW DFT, with waves that fade out about a cutoff of 510 eV and end at 561, the one k-point (¼, ¼, ¼) and 0.01 eV of Gaussian smearing. A learned potential proposed each route, and r²SCAN and HSE06 each relaxed its ends and its elastic band, unless a member's note says otherwise. The other hybrids are single points on HSE06's path, and the other functionals on r²SCAN's. Each member has its own lowest route, so the partner atoms can differ, as well as what the series changes. A route has a start and an end. Each is this route's own local minimum, with the reactants or the products side by side, and their lowest form can lie well under it. Against 10 measured activation energies of H₂'s reaction with dangling bonds and of the H's loss, with zero-point terms, HSE06 was 0.35 eV off on average (16% of their size). That missed our marks, but beat predicting no change between like cases. The others' mean misses were: HISS 0.36 eV (17%), r²SCAN 0.39 eV (18%). At the Si and Ge of a channel, its barriers counted from H₂ in the gas were on average 0.33 eV too low (21%), and its energies to free an H atom 0.48 eV too high (18%). Some of the measured barriers count from H₂ dissolved in the oxide, which could move that first error by 0.1 eV (6%) either way. Those are all in Si, SiGe, SiC or SiO₂, and no other material's, passivant's or step's energy was checked."}], "members": [{"member": "HCl", "note": "In r²SCAN the program warned that an end may lie above its minimum, which would make the barrier from it too low. In r²SCAN another route's start, with the reactants placed otherwise, lies 0.06 eV under this one's, so the barrier from there is that much higher.", "HSE06": 2.05, "HISS": 2.31, "r²SCAN": 2.01, "r²SCAN+rVV10": 2.01, "RPBE": 1.66}, {"member": "HF", "HSE06": 1.84, "HISS": 1.96, "r²SCAN": 1.73, "r²SCAN+rVV10": 1.71, "RPBE": 1.9}, {"member": "H₂", "note": "In r²SCAN another route's end, with the products placed otherwise, lies 0.29 eV under this one's, so the barrier from there is that much higher.", "HSE06": 2.93, "HISS": 3.13, "r²SCAN": 2.86, "r²SCAN+rVV10": 2.85, "RPBE": 2.78}, {"member": "H₂O", "note": "In r²SCAN another route's end, with the products placed otherwise, lies 0.27 eV under this one's, so the barrier from there is that much higher.", "HSE06": 1.65, "HISS": 1.8, "r²SCAN": 1.62, "r²SCAN+rVV10": 1.61, "RPBE": 1.68}, {"member": "NH₃", "note": "In HSE06 and r²SCAN the step between the relaxed ends differs from its name, as Ge103–N195 is bonded at both ends. In r²SCAN the path passes a well of at least 0.39 eV, so it is more than one step, and only one of its tops was climbed. In r²SCAN another route's end, with the products placed otherwise, lies 0.20 eV under this one's, so the barrier from there is that much higher.", "HSE06": 0.99, "HISS": 1.11, "r²SCAN": 0.98, "r²SCAN+rVV10": 0.97, "RPBE": 1.11}], "agreement": {"margin": 0.05, "all methods": {"on_each_member's_sign": {"agree": 5, "disagree": 0}, "on_each_pair's_order": {"agree": 8, "disagree": 1, "too_close_to_tell": 1}}, "HISS against HSE06": {"on_each_member's_sign": {"agree": 5, "disagree": 0}, "on_each_pair's_order": {"agree": 10, "disagree": 0}, "mean_difference": 0.17, "mean_absolute_difference_as_percent_of_the_mean_size": 9.0, "mean_absolute_difference_in_changes_between_members_as_percent_of_their_mean_size": 8.4}, "r²SCAN against HSE06": {"on_each_member's_sign": {"agree": 5, "disagree": 0}, "on_each_pair's_order": {"agree": 10, "disagree": 0}, "mean_difference": -0.052, "mean_absolute_difference_as_percent_of_the_mean_size": 2.7, "mean_absolute_difference_in_changes_between_members_as_percent_of_their_mean_size": 5.6}, "r²SCAN+rVV10 against HSE06": {"on_each_member's_sign": {"agree": 5, "disagree": 0}, "on_each_pair's_order": {"agree": 10, "disagree": 0}, "mean_difference": -0.062, "mean_absolute_difference_as_percent_of_the_mean_size": 3.3, "mean_absolute_difference_in_changes_between_members_as_percent_of_their_mean_size": 6.1}, "RPBE against HSE06": {"on_each_member's_sign": {"agree": 5, "disagree": 0}, "on_each_pair's_order": {"agree": 8, "disagree": 1, "too_close_to_tell": 1}, "mean_difference": -0.066, "mean_absolute_difference_as_percent_of_the_mean_size": 7.9, "mean_absolute_difference_in_changes_between_members_as_percent_of_their_mean_size": 28.7}}}, {"quantity": "the reaction energy, in eV", "methods_and_checks": [{"for": ["HCl", "HF"], "about": "Plane-wave PAW DFT, with waves that fade out about a cutoff of 510 eV and end at 561, the one k-point (¼, ¼, ¼) and 0.01 eV of Gaussian smearing. A learned potential proposed each route, and r²SCAN and HSE06 each relaxed its ends and its elastic band, unless a member's note says otherwise. The other hybrids are single points on HSE06's path, and the other functionals on r²SCAN's. Each member has its own lowest route, so the partner atoms can differ, as well as what the series changes. A route has a start and an end. Each is this route's own local minimum, with the reactants or the products side by side, and their lowest form can lie well under it. A site alone was relaxed once from the clean stack's structure, with no search for lower forms. Against 10 measured activation energies of H₂'s reaction with dangling bonds and of the H's loss, with zero-point terms, HSE06 was 0.35 eV off on average (16% of their size). That missed our marks, but beat predicting no change between like cases. The others' mean misses were: HISS 0.36 eV (17%), r²SCAN 0.39 eV (18%). At the Si and Ge of a channel, its barriers counted from H₂ in the gas were on average 0.33 eV too low (21%), and its energies to free an H atom 0.48 eV too high (18%). Some of the measured barriers count from H₂ dissolved in the oxide, which could move that first error by 0.1 eV (6%) either way. Those are all in Si, SiGe, SiC or SiO₂, and no other material's, passivant's or step's energy was checked."}, {"for": ["H₂", "H₂O", "NH₃"], "about": "Plane-wave PAW DFT, with waves that fade out about a cutoff of 510 eV and end at 561, the one k-point (¼, ¼, ¼) and 0.01 eV of Gaussian smearing. A learned potential proposed each route, and r²SCAN and HSE06 each relaxed its ends and its elastic band, unless a member's note says otherwise. The other hybrids are single points on HSE06's path, and the other functionals on r²SCAN's. Each member has its own lowest route, so the partner atoms can differ, as well as what the series changes. A route has a start and an end. Each is this route's own local minimum, with the reactants or the products side by side, and their lowest form can lie well under it. Against 10 measured activation energies of H₂'s reaction with dangling bonds and of the H's loss, with zero-point terms, HSE06 was 0.35 eV off on average (16% of their size). That missed our marks, but beat predicting no change between like cases. The others' mean misses were: HISS 0.36 eV (17%), r²SCAN 0.39 eV (18%). At the Si and Ge of a channel, its barriers counted from H₂ in the gas were on average 0.33 eV too low (21%), and its energies to free an H atom 0.48 eV too high (18%). Some of the measured barriers count from H₂ dissolved in the oxide, which could move that first error by 0.1 eV (6%) either way. Those are all in Si, SiGe, SiC or SiO₂, and no other material's, passivant's or step's energy was checked."}], "members": [{"member": "HCl", "note": "In r²SCAN the program warned that an end may lie above its minimum, which would make the barrier from it too low. In r²SCAN another route's start, with the reactants placed otherwise, lies 0.06 eV under this one's, so the barrier from there is that much higher.", "HSE06": 0.46, "HISS": 0.38, "r²SCAN": 0.37, "r²SCAN+rVV10": 0.33, "RPBE": 0.77}, {"member": "HF", "HSE06": 0.06, "HISS": 0.04, "r²SCAN": 0.09, "r²SCAN+rVV10": 0.12, "RPBE": -0.13}, {"member": "H₂", "note": "In r²SCAN another route's end, with the products placed otherwise, lies 0.29 eV under this one's, so the barrier from there is that much higher.", "HSE06": 0.33, "HISS": 0.29, "r²SCAN": 0.29, "r²SCAN+rVV10": 0.28, "RPBE": 0.54}, {"member": "H₂O", "note": "In r²SCAN another route's end, with the products placed otherwise, lies 0.27 eV under this one's, so the barrier from there is that much higher.", "HSE06": 0.72, "HISS": 0.66, "r²SCAN": 0.59, "r²SCAN+rVV10": 0.56, "RPBE": 0.92}, {"member": "NH₃", "note": "In HSE06 and r²SCAN the step between the relaxed ends differs from its name, as Ge103–N195 is bonded at both ends. In r²SCAN the path passes a well of at least 0.39 eV, so it is more than one step, and only one of its tops was climbed. In r²SCAN another route's end, with the products placed otherwise, lies 0.20 eV under this one's, so the barrier from there is that much higher.", "HSE06": 0.28, "HISS": 0.23, "r²SCAN": 0.29, "r²SCAN+rVV10": 0.28, "RPBE": 0.37}], "agreement": {"margin": 0.05, "all methods": {"on_each_member's_sign": {"agree": 4, "disagree": 1}, "on_each_pair's_order": {"agree": 7, "disagree": 0, "too_close_to_tell": 3}}, "HISS against HSE06": {"on_each_member's_sign": {"agree": 4, "disagree": 0, "too_close_to_tell": 1}, "on_each_pair's_order": {"agree": 9, "disagree": 0, "too_close_to_tell": 1}, "mean_difference": -0.05, "mean_absolute_difference_as_percent_of_the_mean_size": 13.5, "mean_absolute_difference_in_changes_between_members_as_percent_of_their_mean_size": 9.3}, "r²SCAN against HSE06": {"on_each_member's_sign": {"agree": 5, "disagree": 0}, "on_each_pair's_order": {"agree": 9, "disagree": 0, "too_close_to_tell": 1}, "mean_difference": -0.044, "mean_absolute_difference_as_percent_of_the_mean_size": 16.2, "mean_absolute_difference_in_changes_between_members_as_percent_of_their_mean_size": 28.0}, "r²SCAN+rVV10 against HSE06": {"on_each_member's_sign": {"agree": 5, "disagree": 0}, "on_each_pair's_order": {"agree": 7, "disagree": 0, "too_close_to_tell": 3}, "mean_difference": -0.056, "mean_absolute_difference_as_percent_of_the_mean_size": 21.6, "mean_absolute_difference_in_changes_between_members_as_percent_of_their_mean_size": 38.0}, "RPBE against HSE06": {"on_each_member's_sign": {"agree": 4, "disagree": 1}, "on_each_pair's_order": {"agree": 9, "disagree": 0, "too_close_to_tell": 1}, "mean_difference": 0.124, "mean_absolute_difference_as_percent_of_the_mean_size": 54.1, "mean_absolute_difference_in_changes_between_members_as_percent_of_their_mean_size": 74.7}}}, {"quantity": "the top's height over the separated reactants, with the site neutral, any molecule in the gas and any carrier at the band edge of Ge, in eV", "methods_and_checks": [{"for": ["HCl", "HF"], "about": "Plane-wave PAW DFT, with waves that fade out about a cutoff of 510 eV and end at 561, the one k-point (¼, ¼, ¼) and 0.01 eV of Gaussian smearing. A learned potential proposed each route, and r²SCAN and HSE06 each relaxed its ends and its elastic band, unless a member's note says otherwise. The other hybrids are single points on HSE06's path, and the other functionals on r²SCAN's. Each member has its own lowest route, so the partner atoms can differ, as well as what the series changes. A route has a start and an end. Each is this route's own local minimum, with the reactants or the products side by side, and their lowest form can lie well under it. A site alone was relaxed once from the clean stack's structure, with no search for lower forms. Against 10 measured activation energies of H₂'s reaction with dangling bonds and of the H's loss, with zero-point terms, HSE06 was 0.35 eV off on average (16% of their size). That missed our marks, but beat predicting no change between like cases. The others' mean misses were: HISS 0.36 eV (17%), r²SCAN 0.39 eV (18%). At the Si and Ge of a channel, its barriers counted from H₂ in the gas were on average 0.33 eV too low (21%), and its energies to free an H atom 0.48 eV too high (18%). Some of the measured barriers count from H₂ dissolved in the oxide, which could move that first error by 0.1 eV (6%) either way. Those are all in Si, SiGe, SiC or SiO₂, and no other material's, passivant's or step's energy was checked."}, {"for": ["H₂", "H₂O", "NH₃"], "about": "Plane-wave PAW DFT, with waves that fade out about a cutoff of 510 eV and end at 561, the one k-point (¼, ¼, ¼) and 0.01 eV of Gaussian smearing. A learned potential proposed each route, and r²SCAN and HSE06 each relaxed its ends and its elastic band, unless a member's note says otherwise. The other hybrids are single points on HSE06's path, and the other functionals on r²SCAN's. Each member has its own lowest route, so the partner atoms can differ, as well as what the series changes. A route has a start and an end. Each is this route's own local minimum, with the reactants or the products side by side, and their lowest form can lie well under it. Against 10 measured activation energies of H₂'s reaction with dangling bonds and of the H's loss, with zero-point terms, HSE06 was 0.35 eV off on average (16% of their size). That missed our marks, but beat predicting no change between like cases. The others' mean misses were: HISS 0.36 eV (17%), r²SCAN 0.39 eV (18%). At the Si and Ge of a channel, its barriers counted from H₂ in the gas were on average 0.33 eV too low (21%), and its energies to free an H atom 0.48 eV too high (18%). Some of the measured barriers count from H₂ dissolved in the oxide, which could move that first error by 0.1 eV (6%) either way. Those are all in Si, SiGe, SiC or SiO₂, and no other material's, passivant's or step's energy was checked."}], "members": [{"member": "HCl", "note": "In r²SCAN the program warned that an end may lie above its minimum, which would make the barrier from it too low. In r²SCAN another route's start, with the reactants placed otherwise, lies 0.06 eV under this one's, so the barrier from there is that much higher.", "HSE06": 2.56, "HISS": 2.68, "r²SCAN": 2.22, "r²SCAN+rVV10": 1.92, "RPBE": 2.86}, {"member": "HF", "HSE06": 1.66, "HISS": 1.7, "r²SCAN": 1.32, "r²SCAN+rVV10": 1.16, "RPBE": 1.92}, {"member": "H₂", "note": "In r²SCAN another route's end, with the products placed otherwise, lies 0.29 eV under this one's, so the barrier from there is that much higher.", "HSE06": 3.25, "HISS": 3.39, "r²SCAN": 3.11, "r²SCAN+rVV10": 2.99, "RPBE": 3.4}, {"member": "H₂O", "note": "In r²SCAN another route's end, with the products placed otherwise, lies 0.27 eV under this one's, so the barrier from there is that much higher.", "HSE06": 1.96, "HISS": 2.02, "r²SCAN": 1.65, "r²SCAN+rVV10": 1.43, "RPBE": 2.39}, {"member": "NH₃", "note": "In HSE06 and r²SCAN the step between the relaxed ends differs from its name, as Ge103–N195 is bonded at both ends. In r²SCAN the path passes a well of at least 0.39 eV, so it is more than one step, and only one of its tops was climbed. In r²SCAN another route's end, with the products placed otherwise, lies 0.20 eV under this one's, so the barrier from there is that much higher.", "HSE06": 1.64, "HISS": 1.69, "r²SCAN": 1.34, "r²SCAN+rVV10": 1.07, "RPBE": 2.23}], "agreement": {"margin": 0.05, "all methods": {"on_each_member's_sign": {"agree": 5, "disagree": 0}, "on_each_pair's_order": {"agree": 9, "disagree": 1}}, "HISS against HSE06": {"on_each_member's_sign": {"agree": 5, "disagree": 0}, "on_each_pair's_order": {"agree": 9, "disagree": 0, "too_close_to_tell": 1}, "mean_difference": 0.082, "mean_absolute_difference_as_percent_of_the_mean_size": 3.7, "mean_absolute_difference_in_changes_between_members_as_percent_of_their_mean_size": 6.6}, "r²SCAN against HSE06": {"on_each_member's_sign": {"agree": 5, "disagree": 0}, "on_each_pair's_order": {"agree": 9, "disagree": 0, "too_close_to_tell": 1}, "mean_difference": -0.286, "mean_absolute_difference_as_percent_of_the_mean_size": 12.9, "mean_absolute_difference_in_changes_between_members_as_percent_of_their_mean_size": 10.7}, "r²SCAN+rVV10 against HSE06": {"on_each_member's_sign": {"agree": 5, "disagree": 0}, "on_each_pair's_order": {"agree": 9, "disagree": 0, "too_close_to_tell": 1}, "mean_difference": -0.5, "mean_absolute_difference_as_percent_of_the_mean_size": 22.6, "mean_absolute_difference_in_changes_between_members_as_percent_of_their_mean_size": 20.1}, "RPBE against HSE06": {"on_each_member's_sign": {"agree": 5, "disagree": 0}, "on_each_pair's_order": {"agree": 9, "disagree": 0, "too_close_to_tell": 1}, "mean_difference": 0.346, "mean_absolute_difference_as_percent_of_the_mean_size": 15.6, "mean_absolute_difference_in_changes_between_members_as_percent_of_their_mean_size": 25.5}}}, {"quantity": "the reaction energy between the separated reactants and products, in eV", "methods_and_checks": ["Plane-wave PAW DFT, with waves that fade out about a cutoff of 510 eV and end at 561, the one k-point (¼, ¼, ¼) and 0.01 eV of Gaussian smearing. A learned potential proposed each route, and r²SCAN and HSE06 each relaxed its ends and its elastic band, unless a member's note says otherwise. The other hybrids are single points on HSE06's path, and the other functionals on r²SCAN's. Each member has its own lowest route, so the partner atoms can differ, as well as what the series changes. A route has a start and an end. Each is this route's own local minimum, with the reactants or the products side by side, and their lowest form can lie well under it. A site alone was relaxed once from the clean stack's structure, with no search for lower forms. Against 10 measured activation energies of H₂'s reaction with dangling bonds and of the H's loss, with zero-point terms, HSE06 was 0.35 eV off on average (16% of their size). That missed our marks, but beat predicting no change between like cases. The others' mean misses were: HISS 0.36 eV (17%), r²SCAN 0.39 eV (18%). At the Si and Ge of a channel, its barriers counted from H₂ in the gas were on average 0.33 eV too low (21%), and its energies to free an H atom 0.48 eV too high (18%). Some of the measured barriers count from H₂ dissolved in the oxide, which could move that first error by 0.1 eV (6%) either way. Those are all in Si, SiGe, SiC or SiO₂, and no other material's, passivant's or step's energy was checked."], "members": [{"member": "HCl", "note": "In r²SCAN the program warned that an end may lie above its minimum, which would make the barrier from it too low. In r²SCAN another route's start, with the reactants placed otherwise, lies 0.06 eV under this one's, so the barrier from there is that much higher.", "HSE06": 0.21, "HISS": 0.11, "r²SCAN": -0.02, "r²SCAN+rVV10": -0.22, "RPBE": 0.62}, {"member": "HF", "HSE06": -0.17, "HISS": -0.23, "r²SCAN": -0.36, "r²SCAN+rVV10": -0.41, "RPBE": -0.06}], "agreement": {"margin": 0.05, "all methods": {"on_each_member's_sign": {"agree": 1, "disagree": 1}, "on_each_pair's_order": {"agree": 1, "disagree": 0}}, "HISS against HSE06": {"on_each_member's_sign": {"agree": 2, "disagree": 0}, "on_each_pair's_order": {"agree": 1, "disagree": 0}, "mean_difference": -0.08, "mean_absolute_difference_as_percent_of_the_mean_size": 42.1, "mean_absolute_difference_in_changes_between_members_as_percent_of_their_mean_size": 10.5}, "r²SCAN against HSE06": {"on_each_member's_sign": {"agree": 1, "disagree": 0, "too_close_to_tell": 1}, "on_each_pair's_order": {"agree": 1, "disagree": 0}, "mean_difference": -0.21, "mean_absolute_difference_as_percent_of_the_mean_size": 110.5, "mean_absolute_difference_in_changes_between_members_as_percent_of_their_mean_size": 10.5}, "r²SCAN+rVV10 against HSE06": {"on_each_member's_sign": {"agree": 1, "disagree": 1}, "on_each_pair's_order": {"agree": 1, "disagree": 0}, "mean_difference": -0.335, "mean_absolute_difference_as_percent_of_the_mean_size": 176.3, "mean_absolute_difference_in_changes_between_members_as_percent_of_their_mean_size": 50.0}, "RPBE against HSE06": {"on_each_member's_sign": {"agree": 2, "disagree": 0}, "on_each_pair's_order": {"agree": 1, "disagree": 0}, "mean_difference": 0.26, "mean_absolute_difference_as_percent_of_the_mean_size": 136.8, "mean_absolute_difference_in_changes_between_members_as_percent_of_their_mean_size": 78.9}}}]}